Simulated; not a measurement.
{"formula": "FrIn(SO4)2", "space_group": "C2/m", "property": "electric field gradients and quadrupole couplings", "method": {"name": "r²SCAN", "program": "dft", "known_error": "In our tests on 74 crystals, 83 quadrupole couplings of various elements lay typically 10% from the measured ones, and within 25% four times in five, though small ones can be far off."}, "notes": ["The gradients are for atoms at rest. Vzz is the tensor's principal value of largest size. A coupling is the size of eQVzz/h, for the isotope's tabulated quadrupole moment Q (Stone, IAEA, INDC(NDS)-0833, 2021). A site's number counts its element's sites in the structure's order.", "Spin–orbit coupling is left out, which can move the gradients at and beside In. In our tests it moved some heavy elements' by next to nothing, and Bi's in Bi₂Se₃ by over half.", "We haven't compared a gradient at Fr with measurement, so the known error doesn't cover it.", "The remaining notes are on the crystal's structure and ground state.", "Nearly all the compounds of Fr from which the hull is built are copies of like elements' compounds, so a missing competing phase is likelier than usual.", "The gap in r²SCAN is typically 20 to 30% too narrow, by our tests."], "caution": "Some of these results are doubtful; see the notes after them.", "values": {"sites": {"Fr": {"Vzz_1e21_V_per_m2": -17.3, "asymmetry": 0.64}, "In": {"Vzz_1e21_V_per_m2": -1.3, "asymmetry": 0.88, "Vzz_axis": "along b", "isotope": "115In", "quadrupole_coupling_size_MHz": 24.3, "highest_NQR_line_MHz": 3.78}, "S": {"Vzz_1e21_V_per_m2": -2.74, "asymmetry": 0.17, "isotope": "33S", "quadrupole_coupling_size_MHz": 4.59, "highest_NQR_line_MHz": 2.31}, "O1": {"Vzz_1e21_V_per_m2": 15.0, "asymmetry": 0.23, "isotope": "17O", "quadrupole_coupling_size_MHz": 9.29, "highest_NQR_line_MHz": 2.76}, "O2": {"Vzz_1e21_V_per_m2": 12.9, "asymmetry": 0.06, "isotope": "17O", "quadrupole_coupling_size_MHz": 8.01, "highest_NQR_line_MHz": 2.4}, "O3": {"Vzz_1e21_V_per_m2": 14.7, "asymmetry": 0.24, "isotope": "17O", "quadrupole_coupling_size_MHz": 9.1, "highest_NQR_line_MHz": 2.7}}}, "structure": {"cell": {"a": 8.398, "b": 5.366, "c": 8.968, "beta": 96.87}, "sites": [["Fr", "2a", 0, 0, 0], ["In", "2c", 0, 0, 0.5], ["S", "4i", 0.3802, 0, 0.6836], ["O", "4i", 0.2537, 0, 0.5536], ["O", "4i", 0.3191, 0, 0.828], ["O", "8j", 0.0168, 0.2751, 0.3283]], "relaxed_in": "r²SCAN", "starting_structure": "a guess, made by putting other elements into another crystal's structure, with its cell estimated from like compounds, by learned potentials and a fit to DFT's volumes"}, "ground_state": {"method": "r²SCAN", "program": "dft", "energy_above_hull_meV_per_atom": 0, "magnetic_order": "none"}, "notes_on_the_results": {"notes": ["By Löwdin's projections, In's p orbital along the axis of Vzz holds 0.37 electrons, and the two across it 0.37 each on average. These counts move charge from anions to cations, so they compare only between sites with like neighbours, and to about 0.03 electron. In our tests an imbalance of under 0.2 electron followed the gradient poorly.", "Where the asymmetry is near 1, Vzz's sign and axis say little."]}, "run_times": {"this_property": ["r²SCAN single point with electric field gradients (12 atoms, 243 k-points): 44 s on 4 vCPUs (Intel Xeon).", "r²SCAN single point (12 atoms, 243 k-points): 59 s on 4 vCPUs (Intel Xeon).", "Together these used 6.9 vCPU-minutes."]}}